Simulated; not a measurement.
{"formula": "C12H12ClN3O5", "space_group": "P-1", "property": "effective masses", "method": {"name": "r²SCAN+rVV10 without spin–orbit coupling or phonons, as the bare bands' conductivity masses, averaged over each edge's carriers at 300 K", "program": "The DFT code and BoltzTraP2 26.3.1"}, "notes": ["A carrier's mass is the harmonic mean over directions.", "The distance to the next band is the least at one k-point, among the states within 0.1 eV of the edge.", "Values are capped at 50 mₑ. A heavier mass is only rough, and the interpolation's noise can make it far too light.", "Coordinates of k are in the reciprocal axes of the conventional cell.", "The remaining notes are on the crystal's structure and ground state.", "In a crystal of molecules, the gap in r²SCAN+rVV10 was typically 35 to 45% narrower than by G₀W₀ in our tests."], "values": {"electron_mass_mₑ": 3.1, "electron_masses_by_direction_mₑ": {"at 14° from [01−1]": 1.2, "at 19° from c": 8.1, "at 2° from the normal to the bc plane": "over 50"}, "electron_density_of_states_mass_mₑ": 4.7, "effective_density_of_conduction_states_at_300_K_per_cm3": 2.6e+20, "conduction_bottom_at": "Γ", "distance_to_the_next_conduction_band_eV": 0.0, "hole_mass_mₑ": 6.5, "hole_masses_by_direction_mₑ": {"at 5° from [01−1]": 2.5, "at 9° from [011]": 24, "at 9° from the normal to the bc plane": "over 50"}, "hole_density_of_states_mass_mₑ": 7.8, "effective_density_of_valence_states_at_300_K_per_cm3": 5.4e+20, "valence_top_at": "zone-boundary point k = (0, 0.5, 0.5)", "distance_to_the_next_valence_band_eV": 0.1}, "structure": {"cell": {"a": 8.903, "b": 9.331, "c": 9.528, "alpha": 63.25, "beta": 66.69, "gamma": 86.06}, "sites": [["C", "2i", 0.0259, 0.0325, 0.2626], ["C", "2i", 0.0389, 0.8262, 0.8054], ["C", "2i", 0.0427, 0.5021, 0.3128], ["C", "2i", 0.0711, 0.0947, 0.5771], ["C", "2i", 0.1355, 0.4826, 0.6306], ["C", "2i", 0.1761, 0.6383, 0.1787], ["C", "2i", 0.2005, 0.8149, 0.71], ["C", "2i", 0.2327, 0.0809, 0.4816], ["C", "2i", 0.297, 0.9398, 0.5486], ["C", "2i", 0.3453, 0.323, 0.6767], ["C", "2i", 0.3553, 0.1483, 0.7824], ["C", "2i", 0.349, 0.5888, 0.133], ["H", "2i", 0.0326, 0.2727, 0.0693], ["H", "2i", 0.1217, 0.7597, 0.4353], ["H", "2i", 0.1499, 0.0178, 0.1906], ["H", "2i", 0.3066, 0.0691, 0.7499], ["H", "2i", 0.2866, 0.1093, 0.9194], ["H", "2i", 0.3053, 0.1796, 0.3569], ["H", "2i", 0.359, 0.501, 0.0847], ["H", "2i", 0.3782, 0.5346, 0.2452], ["H", "2i", 0.406, 0.3619, 0.5387], ["H", "2i", 0.3966, 0.4039, 0.7057], ["H", "2i", 0.4205, 0.9241, 0.4773], ["H", "2i", 0.484, 0.1328, 0.76], ["O", "2i", 0.1519, 0.7781, 0.1138], ["O", "2i", 0.1702, 0.3402, 0.7219], ["O", "2i", 0.1821, 0.5516, 0.9105], ["O", "2i", 0.2407, 0.5964, 0.5093], ["O", "2i", 0.4215, 0.6714, 0.7037], ["N", "2i", 0.0026, 0.235, 0.5121], ["N", "2i", 0.0982, 0.3655, 0.3823], ["N", "2i", 0.2727, 0.67, 0.7792], ["Cl", "2i", 0.5005, 0.7597, 0.9721]], "relaxed_in": "r²SCAN+rVV10", "starting_structure": "a measured one from the Crystallography Open Database"}, "ground_state": {"method": "r²SCAN+rVV10", "program": "dft", "energy_above_hull_meV_per_atom": 390, "magnetic_order": "none"}, "notes_on_the_results": {"notes": ["Electrons, whose edge lies at Γ: 1.23 mₑ at 14° from [01−1], 8.13 at 19° from c and 60 at 2° from the normal to the bc plane, with a harmonic mean of 3.14. Their density-of-states mass, with all bands and valleys, is 4.75 mₑ. At the edge's own wavevector, the next band lies 0.13 eV higher. Among the states within 0.1 eV of the edge, that vertical distance falls to zero.", "Holes, whose edge lies at the zone-boundary point k = (0, 0.5, 0.5): 2.50 mₑ at 5° from [01−1], 23.6 at 9° from [011] and 55 at 9° from the normal to the bc plane, with a harmonic mean of 6.51. Their density-of-states mass, with all bands and valleys, is 7.76 mₑ. At the edge's own wavevector, the next band lies 0.24 eV lower. Among the states within 0.1 eV of the edge, that vertical distance falls to about 0.10 eV."], "on_the_method": {"known_error": "We have no test on crystals of molecules or on bands as narrow as its electrons' and holes', whose masses depend strongly on the functional, and whose real carriers often hop as small polarons."}}, "run_times": {"this_property": ["r²SCAN+rVV10 single point with band energies, 5 runs (66 atoms, 18 k-points): from 14 s (bands at 51 k-points) to 64 s (bands at 320 k-points) on 16 vCPUs (AMD EPYC), summing to 3.4 min.", "BoltzTraP2, band interpolation and Boltzmann transport (66 atoms, 6 bands, 568 irreducible k-points): 6 s on 4 vCPUs (AMD EPYC).", "Together these used 54 vCPU-minutes."]}}